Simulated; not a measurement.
{"formula": "NaPd3Si2", "space_group": "Imm2", "property": "orbital make-up of the electronic states", "method": {"name": "r²SCAN, with Löwdin's projections of the states", "program": "our DFT code", "known_error": "In our tests on 61 crystals, our DFT code and VASP agreed within 0.05 eV on a centre and 1 point on a share nine times in ten, but another choice of orbitals often changes a share by 10 to 60% of itself, and typically moves a centre by 0.1 eV, or by 0.3 for an early metal's d and 0.7 for a metal's p."}, "notes": ["Our DFT code projects the states on free atoms' orbitals, made orthogonal by Löwdin's method, and our own script averages over energy, so counts and shares are approximate.", "A shell's centre is the mean energy of the middle 80% of its filled states, over all its element's atoms, and its marks are the means around their 10% and 90% points. Its count includes its share of the bonds, so a formally empty shell has one too.", "Energies are from the Fermi level, and states are counted down to −12 eV, or −17 for Si 3p. A shell may have gaps between its marks, so its centre is a mean and needn't be a level. Weight in a distant band can pull a mark far out, and the centre too.", "Densities of states are of both spins, and are converged to about 5%, except beside narrow peaks and in dips. Those at the Fermi level are averaged over about 0.1 eV, so beside a steep edge they take in its tail.", "The rest of the states lies in shells that aren't named, such as most elements' outer s, or in no orbital, as between the atoms. Most metals' empty p shells aren't projected on, so their neighbours' counts and shares take in part of that weight."], "values": {"filled_shells": {"Pd 4d": {"electrons_per_atom": 9.3, "centre_eV": -3.79, "lower_mark_eV": -5.9, "upper_mark_eV": -2.2}, "Si 3p": {"electrons_per_atom": 2.9, "centre_eV": -4.12, "lower_mark_eV": -7.2, "upper_mark_eV": -1.0}}, "states_at_the_fermi_level_per_eV_per_atom": 0.2, "mean_states_per_eV_per_atom_in_ranges_from_the_fermi_level": {"−1.5 to 0 eV": 0.27, "−0.3 to 0 eV": 0.22, "0 to 0.3 eV": 0.22, "0 to 1.5 eV": 0.26}, "shares_at_the_fermi_level_percent": {"Si 3p": 38, "Pd 4d": 36, "the rest": 26}, "states_at_the_fermi_level_per_eV_per_atom_of_its_element": {"Pd 4d": 0.15, "Si 3p": 0.23}}, "structure": {"cell": {"a": 7.06, "b": 9.747, "c": 5.695}, "sites": [["Na", "2a", 0, 0, 0], ["Na", "2b", 0, 0.5, 0.4355], ["Pd", "4c", 0.2159, 0, 0.4843], ["Pd", "8e", 0.2008, 0.2494, 0.2281], ["Si", "4d", 0, 0.1906, 0.5551], ["Si", "4d", 0, 0.3453, 0.9216]], "relaxed_in": "r²SCAN", "starting_structure": "a calculated one from the Materials Project"}, "ground_state": {"method": "r²SCAN", "program": "our DFT code", "energy_above_hull_meV_per_atom": 0, "magnetic_order": "none"}, "notes_on_the_results": {"notes": ["Within 1.5 eV of the Fermi level the density of states, per eV and atom and averaged over about 0.1 eV, is highest (0.40) at the lower end of that range. Within 1.5 eV of the Fermi level it is lowest (0.20) at +0.05 eV."]}, "run_times": {"this_property": ["Our DFT code, r²SCAN single point with density of states (12 atoms, 8×8×8 k-mesh, 15×15×15 k-mesh for the density of states): 95 s on 16 vCPUs (AMD EPYC)."]}}